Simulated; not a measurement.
{"formula": "BiSeI", "space_group": "Pnma", "property": "an insulator's quasiparticle gap, as photoemission measures it", "method": {"name": "G₀W₀, starting from the crystal as relaxed in r²SCAN+rVV10", "program": "dft", "settings": {"start": "r²SCAN"}, "as_run": ["G₀W₀ from r²SCAN, by the DFT code, on the structure that r²SCAN+rVV10 relaxed in the DFT code, with the screening's full dependence on frequency and without spin–orbit coupling or phonons."], "by_quantity": ["band gap, least direct gap: G₀W₀ from r²SCAN"], "in_general": "One step of many-body perturbation theory corrects a starting functional's band edges for screened exchange and correlation. Excitons, phonons and spin–orbit coupling, which usually lower absorption edges, are left out. Started from r²SCAN it averaged 0.1 eV above 24 simple solids' measured gaps, and started from HSE06 0.3, scattering by 0.2. From r²SCAN, shallow filled d levels left gaps too narrow, by 1.4 eV in CuCl and 0.5 in ZnO, probably partly because our basis is incomplete. The DFT code calculates the quasiparticle levels. Our own scripts extrapolate them in plane waves and k-points, interpolate the corrections onto the crystal's denser bands, and for heavy atoms may estimate spin–orbit coupling from its effect in r²SCAN."}, "notes": ["G₀W₀ from r²SCAN, by the DFT code, on the structure that r²SCAN+rVV10 relaxed in the DFT code, with the screening's full dependence on frequency and without spin–orbit coupling or phonons."], "caution": "Some of these results are doubtful; see the notes after them.", "values": {"band_gap_by_G₀W₀_from_r²SCAN_in_eV": 2.33, "least_direct_gap_by_G₀W₀_from_r²SCAN_in_eV": 2.35, "excess_of_the_least_direct_gap_over_the_band_gap_by_G₀W₀_from_r²SCAN_in_eV": 0.02}, "structure": {"cell": {"a": 8.795, "b": 4.226, "c": 10.663}, "sites": [["Bi", "4c", 0.1256, 0.25, 0.1285], ["Se", "4c", 0.3313, 0.25, 0.4511], ["I", "4c", 0.0152, 0.25, 0.6735]], "relaxed_in": "r²SCAN+rVV10", "starting_structure": "a measured one from the Crystallography Open Database"}, "notes_on_the_results": {"notes": ["Band gap by G₀W₀: 2.33 eV, indirect, from a point near k = (0.01, 0, 0.42) to a point near k = (0.3, 0.01, 0.38). At their nearest, the two edges' k-points lie 0.21 Å⁻¹ apart. The least direct gap is 2.35 eV, at a point near k = (0.28, 0, 0.36). Other k-points, in another valley or along a flat band, lie so near an edge in energy that whether the gap is direct is too close to tell. Taken at face value, the valence band is 0.01 eV lower at a point near k = (0.33, 0, 0.22) than at a point near k = (0.01, 0, 0.42). Here k is in the reciprocal axes of the conventional cell.", "In r²SCAN without rVV10, G₀W₀'s two edge states lie 1.84 eV apart. With bare exact exchange in place of r²SCAN's exchange and correlation they would lie 7.0 eV apart, so screening takes back 4.7 eV. The quasiparticles' weights Z are 0.76 at the top and 0.79 at the bottom.", "Convergence: 20 k-points, with the screening and the empty bands cut off at 100 eV, give an unconverged 2.28 eV. Extrapolating the mesh, from 6 and 20 points, changes that by −0.03 eV. Extrapolating the basis, by runs with harder PAW files and cutoffs of up to 260 eV on a coarser mesh, and by a remainder that is fitted to higher cutoffs in small cells, changes it by +0.08 eV. An edge lies between the mesh's points, where the correction is interpolated. The numerical error is about ±0.06 eV, mostly from the basis.", "Spin–orbit coupling narrows r²SCAN's gap by 0.73 eV, and with its effect on each edge G₀W₀ would give about 1.61 eV."], "on_the_method": {"caveats": ["An edge lies between the mesh's points, where the correction is interpolated. The numerical error is about ±0.06 eV, mostly from the basis."], "uncertainty_of_the_calculation": {"band gap": "0.06 eV"}}}, "run_times": {"this_calculation": ["G₀W₀@r²SCAN quasiparticle energies with their ground state, 4 runs (12 atoms): from 19 s (2 k-points, 996 bands, 100 eV screening cutoff) to 95 s (2 k-points, 2,019 bands, 165 eV screening cutoff) on 4 vCPUs (AMD EPYC), summing to 3.0 min.", "G₀W₀@r²SCAN quasiparticle energies with their ground state, 2 runs (12 atoms): 43 s (20 k-points, 996 bands, 100 eV screening cutoff) and 84 s (2 k-points, 3,885 bands, 260 eV screening cutoff) on 16 vCPUs (AMD EPYC).", "r²SCAN+rVV10 single point with band energies, 2 runs (12 atoms, 36 k-points): 15 s (bands at 4 k-points) and 18 s (bands at 10 k-points) on 4 vCPUs (AMD EPYC).", "r²SCAN single point, 2 runs (12 atoms): 11 s (36 k-points) and 19 s (108 k-points) on 4 vCPUs (AMD EPYC).", "r²SCAN single point with band energies (12 atoms, 36 k-points, bands at 67 k-points): 10 s on 16 vCPUs (Intel Xeon).", "r²SCAN single point with band energies, 5 runs (12 atoms, 36 k-points): from 21 s (bands at 10 k-points) to 37 s (bands at 24 k-points) on 4 vCPUs (AMD EPYC), summing to 2.3 min.", "r²SCAN+SOC single point with band energies (12 atoms, 36 k-points, with a search for the band edges over many further k-points): 38 s on 16 vCPUs (AMD EPYC).", "Together these used 72 vCPU-minutes."]}}